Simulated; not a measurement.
{"formula": "PF5", "space_group": "I4/m", "property": "surface energy and band edges", "of": {"face": "(1 1 2)", "termination": "F, with F at 0.20 Å and PF at 0.51 Å beneath it as cut"}, "method": {"name": "r²SCAN+rVV10 on a slab", "program": "dft"}, "notes": ["The cut breaks 4.9 P–F (1.79 Å) bonds per nm², for the two new faces together.", "The slab is bare and stoichiometric. A learned potential (PET-OMat) chose its cut and starting positions, from which r²SCAN+rVV10 relaxed it, with its middle held.", "The remaining notes are on the crystal's structure and ground state.", "The gap of a halide in r²SCAN+rVV10 is typically 25 to 35% too narrow, by our tests."], "caution": "Some of these results are doubtful; see the notes after them.", "values": {"surface_energy_J_per_m2": null, "ionisation_energy_eV": null, "electron_affinity_eV": null}, "structure": {"cell": {"a": 6.125, "c": 3.584}, "sites": [["P", "2a", 0, 0, 0], ["F", "2b", 0, 0, 0.5], ["F", "8h", 0.0617, 0.2473, 0]], "relaxed_in": "r²SCAN+rVV10", "starting_structure": "a guess, made by putting other elements into another crystal's structure, and relaxing or resizing it with learned potentials", "slab": {"atoms": 66, "thickness_A": 18.2, "surface_cell": {"a": 4.69, "b": 8.66, "gamma": 90.0}}}, "ground_state": {"method": "r²SCAN+rVV10", "program": "dft", "energy_above_hull_meV_per_atom": 131, "magnetic_order": "none"}, "notes_on_the_results": {"notes": ["More than 3.5 Å below the face, neighbouring atoms move 1.0 Å against each other as the slab relaxes, so it may no longer be a piece of this crystal. The relaxed slab lies lower in energy than the crystal. So its figures are unreliable, and none is given as a value.", "The remaining notes are on the crystal's structure and ground state.", "The crystal lies 131 meV per atom above another structure of this formula, one from the Materials Project in space group P6_3/mmc, made of separate PF₅ molecules."], "on_the_method": {"known_error": "None applies, since it gives no value."}}, "run_times": {"this_property": ["The learned potential PET-OMat, first guess at the structure, which DFT may not use (6 atoms): 9 s on 4 vCPUs (AMD EPYC).", "The learned potential PET-OMat, screening and relaxations of candidate slabs, 3 runs (at most 128 atoms): from 63 s (1 face) to 6.0 min (13 faces) on 16 vCPUs (Intel Xeon), summing to 8.5 min.", "r²SCAN+rVV10 relaxation in a fixed cell, 6 runs (cell with vacuum): from 7 s (42 atoms, 15 k-points, 2 steps) to 78 s (66 atoms, 8 k-points, 21 steps) on 16 vCPUs, summing to 2.7 min.", "r²SCAN+rVV10 single point, 6 runs (cell with vacuum): from 7 s (24 atoms, 36 k-points) to 19 s (66 atoms, 15 k-points) on 16 vCPUs, summing to 73 s.", "r²SCAN+rVV10 single point, 5 runs: from 3 s (6 atoms, 192 k-points) to 12 s (6 atoms, 225 k-points) on 4 vCPUs, summing to 40 s.", "r²SCAN+rVV10 single point with band energies, 3 runs (cell with vacuum): from 15 s (36 atoms, 36 k-points, bands at 47 k-points) to 71 s (66 atoms, 15 k-points, bands at 29 k-points) on 16 vCPUs, summing to 1.9 min.", "r²SCAN+rVV10 single point with band energies, 2 runs (6 atoms, bands at 1 k-point): 3 s (6×6×6 k-mesh) and 7 s (81 k-points) on 4 vCPUs.", "HSE06 single point with band energies (6 atoms, 81 k-points, bands at 2 k-points): 6 s on 16 vCPUs (AMD EPYC).", "HSE06 single point, 2 runs (cell with vacuum): 13 s (30 atoms, 8 k-points) and 16 s (24 atoms, 16 k-points) on 16 vCPUs (AMD EPYC).", "Together these used 4.0 vCPU-hours.", "These runs were for 3 cuts of its faces together."]}}